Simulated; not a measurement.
{"material": "amorphous Ta₅₄Ge₂₆Ti₂₀ oxide", "nominal_atomic_percent": {"Ge": 7.95, "O": 69.42, "Ta": 16.51, "Ti": 6.12}, "how_its_cells_were_made": "The learned potential PET-MAD-S 1.6 cooled 6 melts of about 99 atoms (starting temperature 3900 to 4400 K) at 85 to 97 K/ps, with its pressure corrected to DFT's, to 45% of their starting temperature, and then to 300 K in a few ps. VASP, in r²SCAN+rVV10 without spin, then relaxed each glass's atoms and volume at 0 K. Springs kept the hot anions from pairing. So fast a quench leaves more disorder than a real glass has, and the composition may really crystallise or unmix.", "cell": "Number 3 of 6. One cell's values scatter about the glass's.", "atoms_in_the_cell": {"Ge": 8, "O": 68, "Ta": 16, "Ti": 6}, "structure": {"method": "A learned potential's quench, last relaxed in r²SCAN+rVV10 by our DFT code.", "cubic_cell_side_angstrom": 10.75, "positions_angstrom": {"Ge": [[0.83, 6.27, 9.5], [6.48, 5.64, 0.96], [4.07, 10.17, 9.61], [9.09, 4.38, 10.45], [8.19, 2.79, 7.65], [0.76, 4.61, 6.62], [5.34, 8.26, 1.45], [0.96, 0.01, 1.86]], "O": [[3.32, 5.15, 3.3], [3.39, 2.39, 5.27], [3.71, 1.08, 9.97], [5.09, 7.1, 4.69], [8.11, 10.38, 5.3], [4.0, 7.1, 1.28], [9.99, 7.77, 1.56], [2.72, 9.34, 8.93], [0.54, 7.8, 8.79], [3.99, 5.96, 8.17], [6.91, 2.55, 1.54], [1.82, 2.93, 9.4], [0.33, 0.04, 9.24], [10.58, 5.26, 10.45], [5.85, 9.44, 5.4], [5.15, 10.12, 8.23], [1.15, 2.79, 4.05], [7.63, 9.45, 8.22], [4.01, 1.92, 1.83], [2.37, 5.93, 10.28], [3.64, 8.13, 6.42], [3.32, 10.5, 5.12], [8.11, 5.11, 0.97], [2.03, 3.77, 1.63], [8.89, 2.85, 6.02], [10.1, 4.34, 4.03], [1.82, 0.45, 3.29], [9.92, 9.93, 7.33], [5.18, 9.18, 2.98], [9.18, 7.78, 5.48], [9.05, 1.89, 3.26], [6.38, 7.34, 7.67], [1.83, 5.09, 5.35], [7.56, 10.68, 2.02], [2.55, 8.1, 3.67], [9.62, 2.96, 0.62], [6.1, 6.4, 10.19], [6.62, 3.44, 7.11], [3.87, 3.4, 7.66], [8.23, 3.95, 9.01], [10.73, 0.74, 5.18], [7.01, 8.41, 0.6], [5.65, 3.53, 4.2], [5.56, 1.25, 6.31], [8.21, 0.89, 10.4], [1.76, 0.57, 7.14], [7.46, 5.6, 4.43], [10.71, 9.19, 3.67], [9.78, 1.93, 8.43], [5.24, 4.64, 1.82], [1.55, 9.19, 1.37], [3.89, 4.01, 10.56], [9.96, 10.71, 1.55], [0.15, 6.51, 3.92], [1.36, 1.25, 0.73], [7.96, 8.61, 3.16], [8.71, 6.64, 9.17], [6.26, 6.77, 2.34], [1.49, 6.1, 1.96], [0.81, 2.88, 6.72], [5.99, 0.93, 3.66], [8.96, 9.13, 10.17], [1.41, 5.24, 8.11], [9.91, 5.36, 6.54], [4.74, 9.48, 0.28], [4.97, 5.08, 5.82], [0.97, 8.95, 6.12], [7.68, 1.04, 7.8]], "Ta": [[1.1, 9.44, 7.94], [0.9, 7.86, 2.6], [9.01, 10.73, 8.98], [2.01, 1.15, 5.09], [5.03, 3.1, 6.15], [9.94, 9.57, 5.39], [7.4, 7.75, 9.36], [8.53, 1.64, 1.42], [8.68, 9.12, 1.44], [3.28, 5.36, 1.28], [9.26, 5.99, 4.88], [1.39, 4.68, 3.52], [6.42, 10.48, 6.91], [2.85, 2.31, 0.42], [3.96, 8.82, 4.62], [4.88, 6.76, 6.77]], "Ti": [[3.15, 4.48, 8.89], [6.91, 10.02, 3.78], [0.86, 1.78, 8.32], [5.64, 5.5, 3.89], [5.54, 2.35, 2.74], [9.97, 2.47, 4.65]]}}, "density": {"method": "The volume that VASP's r²SCAN+rVV10 gave after the learned potential's quench.", "known_error": "It was 4% from the measured density (root mean square) in 45 oxide glasses and dense films.", "g_per_cm3": 6.48}, "thermal_conductivity": {"method": "Calculated by the harmonic theory of Allen and Feldman, in r²SCAN+rVV10 without spin, by our plane-wave PAW DFT code. That relaxed the cell's atoms again at its volume, to 0.003 eV/Å, and found its force constants by perturbation theory, at 500 eV and Γ. They were interpolated to 4×4×4 wavevectors, with the long-ranged forces of the Born charges. A mode's diffusivity sums its couplings to the others by the heat flux, and we gave that sum's delta function a Gaussian's standard deviation of 1.2 meV, which is four spacings of the lower half of the modes. The modes have Bose–Einstein statistics, and the structure is frozen at every temperature. Anharmonicity, the long free paths of sound waves, any electrons' heat and a film's interfaces are left out.", "known_error": "It usually reads low, and it failed its check on films. For about 55 bulk oxide glasses at room temperature, it gave a median 0.8 of the measured value, and 0.65 to 1.1 for eight in ten. About a quarter of those were measured as diffusivities, which we multiplied by our own heat capacities. For 19 oxide and nitride films the median was 0.8 too, but that range was 0.5 to 1.6, and it predicted the changes between one laboratory's films no better than assuming none. In–Zn and In–Ga–Zn oxides read 0.45 to 0.75, and no oxide of Hf or Zr could be checked. Other temperatures are nearly unchecked, and the cold values can be much lower still, as Si₃N₄'s was at 100 K.", "at_300_k_w_per_m_k": 0.814, "along_x_y_and_z_at_300_k_w_per_m_k": [0.782, 0.839, 0.82], "by_temperature_w_per_m_k": {"100 K": 0.398, "150 K": 0.554, "200 K": 0.668, "250 K": 0.752, "300 K": 0.814, "400 K": 0.896, "500 K": 0.944, "600 K": 0.974}}, "dielectric_response": {"method": "Perturbation theory in r²SCAN+rVV10 by our DFT code, on a shifted 2×2×2 mesh, with the ions' part from the harmonic modes at Γ. One soft mode can dominate that part in a cell.", "known_error": "These weren't themselves checked against measurements. In 356 oxide cells both constants were a median 2% above those of a method in VASP, whose static constant erred by about 25% against measured oxides. That one was 1.6 to 1.8 times too high for five of nine films with much La or Zr, and only 0.4 to 0.6 of the four highest measured constants, those of Nb₂O₅, SrTa₂O₆, LaLuO₃ and a bismuth borate.", "electronic_dielectric_constant": 4.41, "static_dielectric_constant": 19.5, "mean_born_charges_e": {"Ge": 4.08, "O": -2.42, "Ta": 6.35, "Ti": 5.06}}, "run_times": ["r²SCAN+rVV10 relaxation, perturbation theory with a field and Allen–Feldman sums in our DFT code (98 atoms): 546 s on 16 vCPUs (AMD EPYC)."]}